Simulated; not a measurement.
{"material": "amorphous Hf₀.₆Si₀.₄O₂ on InP", "family": "amorphous insulators on silicon, germanium and other cubic channels", "design": {"channel": "InP", "host": "Hf", "guest": "Si", "share": 0.4, "nitrogen": 0}, "what": "one cell of amorphous Hf₀.₆Si₀.₄O₂", "formula": "Hf21O70Si14", "method": "Quenched from the melt with the learned potential PET-MAD, which also gave the vibrations, and relaxed with its cell in r²SCAN (our DFT code). The gap with vibrations is from one snapshot, so its difference from the gap at rest is noisy. A gap is at Γ. It passes over one filled level for every 20 anions, and up to as many empty ones that are spread over fewer than ten atoms. The optical permittivity is from r²SCAN in VASP.", "check_against_measurements": {"summary": "This method failed its check, against internal photoemission from one group on 12 channels and photoemission from seven groups on silicon. Between channels, a change in the insulator's conduction edge over the channel's valence edge was 0.68 eV off (root mean square), where 0.5 was allowed and predicting no change gives 0.70. A change of insulator was 0.69 eV off for electrons, against 0.64, and 0.87 for holes, against 0.92. Without silica, both were about twice as far off as predicting no change. Against internal photoemission, the conduction edges of insulators other than silica lay 0.5 eV too low on silicon, on average, and 0.5 eV too high on germanium. Barriers for holes were 0.7 eV too high on average, and Al₂O₃'s and HfO₂'s on silicon 0.9 to 2.3 eV too high. Nine of the alloy channels weren't compared, SiGe among them. The channel's gap, which the barrier for electrons subtracts, is unchecked, as are the density, the permittivity and the bonds.", "properties": {}}, "caveats": ["By our own rule, a cell is partly crystallised if its cations' strongest Bragg peak is over half a perfect crystal's. Glassy ones have 0.15 to 0.4 of it, and some lie between.", "The hybrid's gaps of these glasses can miss those of real films by about 2 eV either way. Silica's is 9.9 eV against a measured 8.9 (Afanas'ev and Stesmans, 2000)."], "quench_ps": 13.8, "partly_crystallised": false, "density_g_cm3": 5.959, "optical_permittivity_zz": 3.141, "gap_ev": {"r2scan": 4.895, "hse06": 6.016, "dielectric_dependent_pbe0": 7.452, "dielectric_dependent_pbe0_with_vibrations": 7.07}, "cations": {"Hf": {"anions_around": 6.095, "median_bond_angstrom": 2.088}, "Si": {"anions_around": 4.071, "median_bond_angstrom": 1.629}}, "largest_force_left_ev_angstrom": 0.031, "structure_from_learned_potential": {"lattice_angstrom": [[11.391, 0.0, 0.0], [0.0, 11.391, 0.0], [0.0, 0.0, 11.391]], "sites_fractional": [["O", 0.4355, 0.3436, 0.5731], ["Hf", 0.9158, 0.1702, 0.8683], ["Si", 0.421, 0.3893, 0.2479], ["O", 0.6315, 0.1316, 0.9568], ["Hf", 0.8681, 0.3628, 0.6531], ["Hf", 0.5987, 0.0656, 0.5263], ["O", 0.0214, 0.6276, 0.9032], ["O", 0.691, 0.5878, 0.2174], ["O", 0.627, 0.9015, 0.8751], ["O", 0.0447, 0.0439, 0.1732], ["O", 0.6618, 0.2274, 0.1677], ["O", 0.7248, 0.5476, 0.8634], ["O", 0.1586, 0.2401, 0.2569], ["Si", 0.6975, 0.0046, 0.9389], ["O", 0.5416, 0.8965, 0.5151], ["Si", 0.1542, 0.3754, 0.1901], ["Hf", 0.802, 0.7182, 0.3007], ["Si", 0.1435, 0.1167, 0.4921], ["Hf", 0.5172, 0.6427, 0.1667], ["Hf", 0.5583, 0.7196, 0.5001], ["O", 0.5289, 0.8363, 0.135], ["O", 0.4914, 0.6978, 0.8075], ["O", 0.8304, 0.7442, 0.9269], ["O", 0.88, 0.6921, 0.1548], ["O", 0.8199, 0.0295, 0.8704], ["Hf", 0.6534, 0.7308, 0.8475], ["Si", 0.4872, 0.4505, 0.6501], ["O", 0.2942, 0.2847, 0.7591], ["O", 0.3484, 0.8811, 0.3365], ["Si", 0.5594, 0.1732, 0.2502], ["O", 0.8992, 0.7937, 0.4361], ["O", 0.0349, 0.8578, 0.8426], ["O", 0.012, 0.7193, 0.6258], ["O", 0.5518, 0.5437, 0.5648], ["O", 0.0547, 0.4202, 0.2919], ["Si", 0.1588, 0.1011, 0.2375], ["O", 0.892, 0.4645, 0.046], ["Hf", 0.174, 0.6978, 0.1181], ["Si", 0.9345, 0.4489, 0.3669], ["O", 0.1831, 0.6946, 0.7439], ["O", 0.6151, 0.6652, 0.0173], ["O", 0.7225, 0.9625, 0.0753], ["O", 0.7236, 0.634, 0.4527], ["Si", 0.2561, 0.418, 0.7474], ["Hf", 0.1173, 0.8718, 0.6811], ["O", 0.3896, 0.7288, 0.5481], ["O", 0.3653, 0.5101, 0.7075], ["O", 0.3053, 0.8815, 0.7002], ["O", 0.561, 0.4142, 0.7643], ["Hf", 0.0583, 0.5687, 0.7315], ["O", 0.7054, 0.8648, 0.2818], ["O", 0.1718, 0.5777, 0.455], ["O", 0.1481, 0.5216, 0.1158], ["O", 0.4396, 0.2482, 0.2232], ["O", 0.1711, 0.837, 0.5102], ["Hf", 0.0439, 0.4455, 0.9712], ["O", 0.1608, 0.4429, 0.6392], ["Hf", 0.365, 0.896, 0.1717], ["Si", 0.9099, 0.0754, 0.5871], ["O", 0.7023, 0.7445, 0.6664], ["O", 0.0311, 0.8077, 0.0499], ["O", 0.5114, 0.4164, 0.3536], ["Hf", 0.7801, 0.5938, 0.0537], ["O", 0.2137, 0.2426, 0.5082], ["O", 0.1228, 0.7543, 0.2659], ["O", 0.1181, 0.3191, 0.063], ["O", 0.73, 0.3747, 0.5505], ["O", 0.0016, 0.1269, 0.4875], ["O", 0.1801, 0.0513, 0.3706], ["O", 0.6035, 0.1679, 0.3835], ["Hf", 0.3395, 0.9135, 0.5057], ["Si", 0.6328, 0.9256, 0.1775], ["Hf", 0.1637, 0.4081, 0.4527], ["O", 0.8359, 0.2273, 0.0103], ["O", 0.5374, 0.0338, 0.2093], ["O", 0.9851, 0.3877, 0.4902], ["O", 0.0625, 0.0957, 0.9153], ["O", 0.768, 0.3227, 0.7921], ["O", 0.936, 0.5904, 0.3848], ["O", 0.4511, 0.4809, 0.145], ["O", 0.918, 0.187, 0.6832], ["O", 0.2453, 0.8555, 0.0382], ["O", 0.3451, 0.7076, 0.1596], ["Hf", 0.1093, 0.9735, 0.0293], ["Hf", 0.6642, 0.4611, 0.417], ["Hf", 0.0757, 0.7189, 0.4253], ["Si", 0.675, 0.415, 0.8493], ["O", 0.5243, 0.6831, 0.3403], ["O", 0.2009, 0.0429, 0.6008], ["O", 0.8912, 0.5419, 0.6554], ["O", 0.1912, 0.4844, 0.8536], ["O", 0.2585, 0.0469, 0.1467], ["O", 0.4059, 0.0764, 0.4927], ["Hf", 0.3721, 0.1909, 0.6258], ["Hf", 0.3514, 0.7135, 0.7157], ["O", 0.775, 0.0602, 0.5494], ["O", 0.2771, 0.4111, 0.2791], ["Hf", 0.8412, 0.6965, 0.5783], ["O", 0.5312, 0.1377, 0.6671], ["Si", 0.6957, 0.2384, 0.0302], ["Si", 0.9711, 0.7631, 0.927], ["O", 0.8083, 0.4069, 0.3279], ["O", 0.9876, 0.3942, 0.8067], ["O", 0.6467, 0.3644, 0.9808], ["O", 0.9698, 0.9606, 0.6405]]}, "structure_after_r2scan": {"lattice_angstrom": [[11.451, -0.069, -0.122], [-0.069, 11.198, 0.238], [-0.122, 0.238, 11.441]], "sites_fractional": [["O", 0.4255, 0.3412, 0.576], ["Hf", 0.9215, 0.1825, 0.8672], ["Si", 0.4198, 0.3877, 0.2465], ["O", 0.6324, 0.136, 0.9534], ["Hf", 0.8602, 0.3635, 0.6438], ["Hf", 0.5928, 0.0692, 0.5297], ["O", 0.02, 0.6215, 0.8981], ["O", 0.6934, 0.5837, 0.2246], ["O", 0.6283, 0.9053, 0.8708], ["O", 0.0429, 0.0351, 0.1937], ["O", 0.6647, 0.2272, 0.165], ["O", 0.7227, 0.5535, 0.8584], ["O", 0.1534, 0.2361, 0.2727], ["Si", 0.7, 0.0101, 0.9324], ["O", 0.5415, 0.8991, 0.5109], ["Si", 0.1551, 0.3732, 0.1987], ["Hf", 0.8058, 0.7243, 0.3002], ["Si", 0.1357, 0.1165, 0.5031], ["Hf", 0.5204, 0.6445, 0.1668], ["Hf", 0.5634, 0.7195, 0.5025], ["O", 0.5332, 0.8361, 0.131], ["O", 0.4929, 0.6977, 0.8038], ["O", 0.8319, 0.742, 0.925], ["O", 0.8715, 0.7047, 0.1509], ["O", 0.8185, 0.0393, 0.8637], ["Hf", 0.6541, 0.7335, 0.8433], ["Si", 0.4815, 0.4483, 0.6491], ["O", 0.2945, 0.2778, 0.7678], ["O", 0.3573, 0.8808, 0.3302], ["Si", 0.5589, 0.1735, 0.2431], ["O", 0.9072, 0.7971, 0.4298], ["O", 0.0279, 0.8491, 0.8248], ["O", 0.0225, 0.7119, 0.6143], ["O", 0.5495, 0.5425, 0.5639], ["O", 0.056, 0.4189, 0.2959], ["Si", 0.1573, 0.0958, 0.2552], ["O", 0.8968, 0.469, 0.0527], ["Hf", 0.1811, 0.6987, 0.1181], ["Si", 0.934, 0.4493, 0.3623], ["O", 0.1864, 0.6955, 0.746], ["O", 0.6168, 0.6639, 0.0175], ["O", 0.7256, 0.9639, 0.0706], ["O", 0.7332, 0.6419, 0.4595], ["Si", 0.2538, 0.4122, 0.753], ["Hf", 0.1181, 0.8714, 0.6751], ["O", 0.3939, 0.7261, 0.5445], ["O", 0.3611, 0.5073, 0.7062], ["O", 0.3121, 0.8825, 0.6875], ["O", 0.556, 0.4124, 0.7653], ["Hf", 0.0612, 0.5687, 0.7314], ["O", 0.7047, 0.8699, 0.2825], ["O", 0.1777, 0.5788, 0.4559], ["O", 0.1504, 0.5213, 0.1195], ["O", 0.4394, 0.2481, 0.2144], ["O", 0.1737, 0.839, 0.5057], ["Hf", 0.0432, 0.4398, 0.9764], ["O", 0.1544, 0.4377, 0.6456], ["Hf", 0.372, 0.9033, 0.1671], ["Si", 0.9029, 0.0715, 0.5853], ["O", 0.702, 0.7502, 0.6629], ["O", 0.0374, 0.8034, 0.04], ["O", 0.5128, 0.4096, 0.3516], ["Hf", 0.7799, 0.5936, 0.0565], ["O", 0.2107, 0.2413, 0.517], ["O", 0.1293, 0.7572, 0.2608], ["O", 0.1211, 0.3147, 0.0742], ["O", 0.728, 0.3806, 0.54], ["O", 0.9953, 0.1271, 0.4861], ["O", 0.1834, 0.0457, 0.3906], ["O", 0.5955, 0.162, 0.3781], ["Hf", 0.3421, 0.9095, 0.4965], ["Si", 0.6357, 0.9284, 0.1718], ["Hf", 0.1606, 0.4077, 0.4599], ["O", 0.8391, 0.2273, 0.0095], ["O", 0.5368, 0.0346, 0.1974], ["O", 0.9822, 0.3923, 0.4916], ["O", 0.0597, 0.0948, 0.9266], ["O", 0.7648, 0.3294, 0.7859], ["O", 0.9402, 0.5934, 0.3703], ["O", 0.4485, 0.4841, 0.143], ["O", 0.9144, 0.1831, 0.6793], ["O", 0.2476, 0.8672, 0.0394], ["O", 0.3507, 0.7117, 0.1597], ["Hf", 0.1069, 0.9782, 0.0478], ["Hf", 0.6633, 0.4752, 0.4016], ["Hf", 0.0794, 0.7197, 0.4203], ["Si", 0.6743, 0.4187, 0.8447], ["O", 0.5351, 0.6689, 0.3443], ["O", 0.1783, 0.047, 0.6231], ["O", 0.8913, 0.5438, 0.6598], ["O", 0.1898, 0.4781, 0.8561], ["O", 0.2534, 0.0497, 0.1617], ["O", 0.3978, 0.0784, 0.5019], ["Hf", 0.3689, 0.1838, 0.6381], ["Hf", 0.3531, 0.7115, 0.7108], ["O", 0.7673, 0.0628, 0.5477], ["O", 0.2796, 0.4072, 0.2814], ["Hf", 0.8468, 0.7122, 0.5817], ["O", 0.53, 0.136, 0.6724], ["Si", 0.7004, 0.2389, 0.0285], ["Si", 0.972, 0.7591, 0.9202], ["O", 0.8075, 0.4063, 0.3258], ["O", 0.9874, 0.3672, 0.824], ["O", 0.6536, 0.3694, 0.9793], ["O", 0.9544, 0.9425, 0.6259]]}, "run_times": ["r²SCAN and HSE06 on the channel's crystal in our DFT code (8 atoms): 28 s on 16 vCPUs (AMD EPYC).", "melt, quench and vibrations of the glass with PET-MAD, 6 runs (105 atoms): 1,187 to 1,259 s each on 4 vCPUs (Intel Xeon).", "r²SCAN relaxation of the glass in our DFT code, 6 runs (105 atoms): 178 to 429 s each on 16 vCPUs (AMD EPYC, Intel Xeon).", "levels of the glass in our DFT code, once with HSE06 and twice with dielectric-dependent PBE0, 6 runs (105 atoms): 356 to 573 s each on 16 vCPUs (AMD EPYC, Intel Xeon).", "melt and quench of the insulator on the channel with PET-MAD, 10 runs (250 atoms): 572 to 1,605 s each on 16 vCPUs (AMD EPYC, Intel Xeon).", "r²SCAN relaxation of the stack in our DFT code, 10 runs (250 atoms): 247 to 760 s each on 16 vCPUs (AMD EPYC, Intel Xeon)."]}